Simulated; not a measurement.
{"formula": "TlCu2Br2Cl", "space_group": "Cmcm", "property": "refractive index and optical absorption", "method": {"name": "r²SCAN+rVV10 by independent particles, moved to HSE06's gap, without excitons, local fields, phonons or spin–orbit coupling", "program": "dft", "known_error": "In our tests on 54 crystals with direct gaps over 1.2 eV, it missed the refractive index measured below the gap by 3% on average, while Abbe numbers were about a quarter too high, and absorption near the edge was often only half the measured."}, "notes": ["If p, d or f levels of Tl form a band edge, spin–orbit coupling mixes them, which can brighten a weak or forbidden transition, though not one that parity forbids, and can shrink the spread between polarisations.", "The onsets share the error of HSE06's gap. In our tests on ten halides of Tl or Pb, HSE06 without spin–orbit coupling missed the measured gap by 0.3 eV on average, either way.", "In our tests on five halides of Tl or Pb, HSE06's gap with the coupling was 0.4 to 1.0 eV narrower than the measured one.", "Coordinates of k are in the reciprocal axes of the conventional cell.", "The remaining notes are on the crystal's structure and ground state.", "r²SCAN binds monovalent Cu in halides too weakly against divalent Cu and the metal, by 0.3 to 0.5 eV for each Cu atom in our tests against measurement. So it makes the real CuCl, CuBr and CuI unstable, and halides with less Cu too stable.", "r²SCAN+rVV10 puts Cu's and Ag's filled d levels too high, so such a compound's gap is typically 1 to 2 eV too narrow, and can close.", "With spin–orbit coupling a gap in r²SCAN+rVV10 is usually too narrow, so it needn't be nearer the real one than the gap without."], "caution": "Some of these results are doubtful; see the notes after them.", "values": {"refractive_index_at_long_wavelengths": 2.09, "electronic_permittivity": 4.37, "refractive_index_at_589_nm": 2.17, "refractive_index_at_589_nm_by_polarisation": {"along a": 2.18, "along b": 2.1, "along c": 2.22}, "birefringence_at_long_wavelengths": 0.094, "birefringence_at_589_nm": 0.115, "abbe_number": 19, "onset_of_direct_absorption_at_1_per_μm_eV": 3.53, "onset_above_band_gap_eV": 0.28, "onset_of_direct_absorption_at_10_per_μm_eV": 3.91, "direct_absorption_at_589_nm_per_μm": 0, "efficiency_of_an_ideal_solar_cell_0.5_μm_thick_by_direct_absorption_percent": 1.1}, "structure": {"cell": {"a": 9.613, "b": 12.117, "c": 5.141}, "sites": [["Tl", "4c", 0, 0.2052, 0.25], ["Cu", "8e", 0.3309, 0, 0], ["Br", "8g", 0.207, 0.8646, 0.25], ["Cl", "4c", 0, 0.6061, 0.25]], "relaxed_in": "r²SCAN+rVV10", "starting_structure": "a calculated one from the Alexandria database"}, "ground_state": {"method": "r²SCAN+rVV10", "program": "dft", "energy_above_hull_meV_per_atom": 36, "magnetic_order": "none"}, "notes_on_the_results": {"notes": ["Every transition is moved up by 1.28 eV, which makes the least direct gap 3.44 eV, as in HSE06. The band gap in HSE06 is 3.25 eV, and without phonons nothing is absorbed between the two.", "The transition across r²SCAN+rVV10's least direct gap, at the zone-boundary point k = (0, 1, 0), is weak: its Kane energy 2|p|²/m is 0.15 eV, as a mean over polarisations (0.00 along a, 0.00 along b and 0.44 along c). That is summed over the 2 transitions within about 0.03 eV of the lowest. The first transition at that point whose mean Kane energy is 1 eV or more lies 2.86 eV higher.", "Some polarisation reaches 1 per μm at 3.49 eV, and at 3.78 eV all of them do, a spread of 0.29 eV. By axis, it is first reached at 3.67 eV along a, 3.78 eV along b and 3.49 eV along c.", "Up to 10 eV, the mean ε₂, smoothed by 0.1 eV, has peaks of 3.5 at 5.8 eV and 7.6 at 8.3 eV.", "Spin–orbit coupling, which is left out, narrows the least direct gap by 0.19 eV, and may move the onsets by as much."]}, "run_times": {"this_property": ["HSE06 single point with band energies (12 atoms, 45 k-points, bands at 8 k-points): 57 s on 16 vCPUs (Intel Xeon).", "r²SCAN+rVV10 single point with independent-particle optics (12 atoms, 54 k-points, 127 bands, k·p interpolation between the k-points): 1.9 min on 4 vCPUs (Intel Xeon).", "r²SCAN+rVV10 single point with independent-particle optics (12 atoms, 54 k-points, 1 k-point for the optics, 22 empty bands): 48 s on 4 vCPUs (Intel Xeon).", "Together these used 26 vCPU-minutes."]}}